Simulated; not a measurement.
{"formula": "Mn3Ga2Al", "space_group": "Cmmm", "property": "plasma frequency and Fermi velocity", "method": {"name": "r²SCAN", "program": "The DFT code and BoltzTraP2 26.3.1", "known_error": "In our tests on 28 metals, its plasma frequencies missed the measured ones by 13% in the median and were mostly too high, most of all in the magnets Fe and FeSn, at 1.7 and 2.6 times the measured."}, "notes": ["BoltzTraP2 interpolated the bands from 1367 irreducible k-points. The sums over the Fermi surface are at 300 K, without spin–orbit coupling. The plasma frequency is Drude's, unscreened. All electrons are taken to have one mean free path λ, which isn't calculated. Correlations that make electrons heavier are left out.", "These are the figures of the magnetic order that is given, and can change much with that order.", "The remaining notes are on the crystal's structure and ground state.", "r²SCAN can give a metal moments that are too large, or that the real one lacks, and can choose the wrong order.", "r²SCAN's large moments on Mn made several metals' volumes over 5% too large in our tests."], "caution": "The crystal's structure or ground state is in some doubt; see the notes after the results.", "structure": {"cell": {"a": 3.924, "b": 11.778, "c": 3.641}, "sites": [["Mn", "2a", 0, 0, 0], ["Mn", "4i", 0, 0.3328, 0], ["Ga", "4j", 0, 0.1646, 0.5], ["Al", "2c", 0.5, 0, 0.5]], "relaxed_in": "r²SCAN", "starting_structure": "a calculated one from the Alexandria database"}, "values": {"plasma_frequency_eV": 3.54, "rms_fermi_velocity_1e5_m_per_s": 4.36, "resistivity_times_mean_free_path_1e-16_ohm_m2": 18.6, "lowest_plasma_frequency_eV": 2.84, "highest_plasma_frequency_eV": 4.55, "resistivity_times_mean_free_path_along_best_axis_1e-16_ohm_m2": 11.6, "resistivity_times_mean_free_path_along_worst_axis_1e-16_ohm_m2": 28.3}, "ground_state": {"method": "r²SCAN", "program": "dft", "energy_above_hull_meV_per_atom": 0, "magnetic_order": "antiferromagnetic"}, "notes_on_the_results": {"notes": ["The plasma frequency is 4.55 eV along c, 2.97 along a and 2.84 along b, with a root mean square of 3.54. On their own k-mesh, these sums have 0.35 states per eV and atom at the Fermi level.", "The resistivity times λ is 11.6 × 10⁻¹⁶ Ω m² along c, 25.3 along a and 28.3 along b, with a harmonic mean of 18.6.", "The remaining notes are on the crystal's structure and ground state.", "Against the structure on which the magnetic orders were first compared, the lowest one's relaxation strains the crystal by up to 3.3%."]}, "run_times": {"this_property": ["r²SCAN single point with band energies, 8 runs (12 atoms, 540 k-points, spin-polarised): from 19 s (bands at 88 k-points) to 43 s (bands at 320 k-points) on 16 vCPUs, summing to 4.2 min.", "BoltzTraP2, band interpolation and Boltzmann transport, 4 runs (12 atoms, 16 bands): from 12 s (1,367 irreducible k-points) to 14 s (551 irreducible k-points) on 4 vCPUs (AMD EPYC), summing to 53 s.", "Together these used 70 vCPU-minutes."]}}